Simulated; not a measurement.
{"formula": "K2MnGeSe4", "space_group": "I-42m", "property": "magnetic ground state among collinear orders", "method": {"name": "r²SCAN+rVV10", "program": "dft", "known_error": "On insulators without a U in our tests, it told rightly whether a magnet has a net moment or is an antiferromagnet in 124 of 135, missed measured ordered moments by 0.4 μB on average, and gave an order to 9 of 22 that really have none. Its competing phases and elements may have used any of our builds. Put on one zero, their energies agreed within 0.13 meV per atom in nine of ten, but about one magnetic run in fifty ended in another state."}, "notes": ["The moments are spins alone, and a site's is that within a sphere whose radius is about 0.4 of its atom's shortest bond.", "Without a U, the gap in r²SCAN+rVV10 of a compound with moments on an open d shell can be several times too narrow."], "caution": "Some of these results are doubtful; see the notes after them.", "values": {"magnetic_order": "antiferromagnetic", "kind_of_order_is_decided_in_this_method": true, "net_moment_μB_per_formula_unit": 0.0, "site_moments_μB": {"Mn": [4.33, -4.33]}, "list_of_orders": [{"order": "the ground state's order (spins opposed in half of the Mn–Mn pairs at 6.52 Å and all at 6.61 Å)", "energy_meV_per_magnetic_atom": -15.2}, {"order": "spins opposed in all of the Mn–Mn pairs at 6.52 Å and none at 6.61 Å", "energy_meV_per_magnetic_atom": -11.1}, {"order": "spins opposed in half of the Mn–Mn pairs at 6.52 Å and none at 6.61 Å", "energy_meV_per_magnetic_atom": -5.7}, {"order": "parallel spins", "energy_meV_per_magnetic_atom": 0}]}, "structure": {"cell": {"a": 7.953, "c": 6.614}, "sites": [["K", "4c", 0, 0.5, 0], ["Mn", "2a", 0, 0, 0], ["Ge", "2b", 0, 0, 0.5], ["Se", "8i", 0.1639, 0.1639, 0.2722]], "relaxed_in": "r²SCAN+rVV10", "starting_structure": "a calculated one from the Alexandria database"}, "ground_state": {"method": "r²SCAN+rVV10", "program": "dft", "energy_above_hull_meV_per_atom": 0}, "notes_on_the_results": {"notes": ["By their coarse meshes of k-points, the list's energies can be several meV off.", "Spins are opposed in half of the Mn–Mn pairs at 6.52 Å and in all at 6.61 Å. The spins form alternating (101) layers, 5.1 Å apart. With its spins parallel, the net moment is 5.00 μB per formula unit, which counts the spin outside the spheres too.", "This is the lowest state found from four collinear starts. The list's distances and energies, per Mn, are from rougher runs with fewer k-points, on the structure relaxed from parallel spins. With the full k-points, and relaxed only where that promised a gain, this state lies 15.0 meV per Mn below parallel spins. Relaxing this order promised next to no gain, so its structure is the one to which the parallel start relaxed."]}}